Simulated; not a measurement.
{"formula": "BaTaF7", "space_group": "Pa-3", "property": "infrared spectrum", "method": {"name": "r²SCAN, from the harmonic vibrations at Γ and the Born charges", "program": "dft", "known_error": "In our tests of r²SCAN on 200 measured infrared and Raman lines of 41 crystals, half of the frequencies were within 1.6% and nine in ten within 7%, soft ones worst, but no intensity was compared with a measurement."}, "notes": ["By symmetry, the optical modes are 8Ag + 8Eg + 24Tg, seen in Raman spectra alone; 29Tu, seen in infrared spectra alone; and 10Au + 10Eu, seen in neither.", "Only a few kinds of bond are examined in naming a mode's motion, so it may also stretch others.", "The lines are at their harmonic, transverse frequencies. Stability away from Γ wasn't calculated. Intensities are areas, averaged over directions and for a mole of the formula as it's written. A relative one has the largest as 100, and is null where symmetry forbids the line. Only the main shares of the kinetic energy are given.", "The values leave out spin–orbit coupling.", "The remaining notes are on the crystal's structure and ground state.", "The gap of a halide in r²SCAN is typically 25 to 35% too narrow, by our tests."], "caution": "Some of these results are doubtful; see the notes after them.", "structure": {"cell": {"a": 9.908}, "sites": [["Ba", "4a", 0, 0, 0], ["Ba", "4b", 0.5, 0.5, 0.5], ["Ta", "8c", 0.2234, 0.2234, 0.2234], ["F", "8c", 0.3358, 0.3358, 0.3358], ["F", "24d", 0.0529, 0.1178, 0.2561], ["F", "24d", 0.1008, 0.1348, 0.7747]], "relaxed_in": "r²SCAN", "starting_structure": "a calculated one from the Materials Project"}, "values": {"infrared_active_lines": 29, "strongest_line_cm-1": 541, "its_intensity_km_per_mol": 525, "total_intensity_km_per_mol": 2444, "highest_polar_longitudinal_frequency_cm-1": 651, "lines": [{"frequency_cm-1": 42, "symmetry": "Tu", "relative_intensity": 0, "raman_active": false, "kinetic_energy": "Ba 44%, F 35%, Ta 22%"}, {"frequency_cm-1": 47, "symmetry": "Eu", "relative_intensity": null, "raman_active": false, "kinetic_energy": "Ba 49%, Ta 30%, F 21%"}, {"frequency_cm-1": 54, "symmetry": "Eg", "relative_intensity": null, "raman_active": true, "kinetic_energy": "F 53%, Ta 47%", "motion": "shifts TaF₇ groups"}, {"frequency_cm-1": 62, "symmetry": "Tu", "relative_intensity": 0, "raman_active": false, "kinetic_energy": "Ba 62%, F 20%, Ta 18%"}, {"frequency_cm-1": 63, "symmetry": "Tg", "relative_intensity": null, "raman_active": true, "kinetic_energy": "Ta 51%, F 49%", "motion": "shifts TaF₇ groups"}, {"frequency_cm-1": 66, "symmetry": "Au", "relative_intensity": null, "raman_active": false, "kinetic_energy": "Ba 72%, Ta 20%"}, {"frequency_cm-1": 68, "symmetry": "Au", "relative_intensity": null, "raman_active": false, "kinetic_energy": "Ba 60%, Ta 23%, F 17%"}, {"frequency_cm-1": 69, "symmetry": "Tu", "relative_intensity": 18, "raman_active": false, "kinetic_energy": "Ba 42%, F 42%, Ta 16%"}, {"frequency_cm-1": 72, "symmetry": "Ag", "relative_intensity": null, "raman_active": true, "kinetic_energy": "Ta 56%, F 44%", "motion": "shifts TaF₇ groups"}, {"frequency_cm-1": 77, "symmetry": "Tu", "relative_intensity": 0, "raman_active": false, "kinetic_energy": "Ba 47%, Ta 28%, F 25%"}, {"frequency_cm-1": 80, "symmetry": "Eu", "relative_intensity": null, "raman_active": false, "kinetic_energy": "Ba 70%, Ta 16%"}, {"frequency_cm-1": 82, "symmetry": "Tu", "relative_intensity": 2, "raman_active": false, "kinetic_energy": "Ba 68%, F 27%"}, {"frequency_cm-1": 86, "symmetry": "Tg", "relative_intensity": null, "raman_active": true, "kinetic_energy": "Ta 61%, F 39%", "motion": "shifts TaF₇ groups"}, {"frequency_cm-1": 87, "symmetry": "Tu", "relative_intensity": 0, "raman_active": false, "kinetic_energy": "Ba 72%, Ta 16%"}, {"frequency_cm-1": 89, "symmetry": "Tg", "relative_intensity": null, "raman_active": true, "kinetic_energy": "F 51%, Ta 49%", "motion": "shifts TaF₇ groups"}, {"frequency_cm-1": 104, "symmetry": "Eu", "relative_intensity": null, "raman_active": false, "kinetic_energy": "Ba 55%, F 30%, Ta 15%"}, {"frequency_cm-1": 107, "symmetry": "Au", "relative_intensity": null, "raman_active": false, "kinetic_energy": "F 56%, Ba 34%"}, {"frequency_cm-1": 108, "symmetry": "Tu", "relative_intensity": 15, "raman_active": false, "kinetic_energy": "Ba 49%, F 41%"}, {"frequency_cm-1": 110, "symmetry": "Tg", "relative_intensity": null, "raman_active": true, "kinetic_energy": "F 81%, Ta 19%", "motion": "turns TaF₇ groups"}, {"frequency_cm-1": 111, "symmetry": "Eg", "relative_intensity": null, "raman_active": true, "kinetic_energy": "F 93%"}, {"frequency_cm-1": 113, "symmetry": "Tu", "relative_intensity": 7, "raman_active": false, "kinetic_energy": "Ba 63%, F 30%"}, {"frequency_cm-1": 124, "symmetry": "Tu", "relative_intensity": 0, "raman_active": false, "kinetic_energy": "F 86%", "motion": "turns TaF₇ groups"}, {"frequency_cm-1": 127, "symmetry": "Tu", "relative_intensity": 18, "raman_active": false, "kinetic_energy": "Ba 58%, F 37%"}, {"frequency_cm-1": 128, "symmetry": "Au", "relative_intensity": null, "raman_active": false, "kinetic_energy": "F 59%, Ba 32%"}, {"frequency_cm-1": 130, "symmetry": "Tg", "relative_intensity": null, "raman_active": true, "kinetic_energy": "F 92%"}, {"frequency_cm-1": 132, "symmetry": "Ag", "relative_intensity": null, "raman_active": true, "kinetic_energy": "F 99%", "motion": "turns TaF₇ groups"}, {"frequency_cm-1": 136, "symmetry": "Eu", "relative_intensity": null, "raman_active": false, "kinetic_energy": "F 86%", "motion": "turns TaF₇ groups"}, {"frequency_cm-1": 139, "symmetry": "Tg", "relative_intensity": null, "raman_active": true, "kinetic_energy": "F 99%", "motion": "turns TaF₇ groups"}, {"frequency_cm-1": 143, "symmetry": "Tu", "relative_intensity": 0, "raman_active": false, "kinetic_energy": "F 91%"}, {"frequency_cm-1": 150, "symmetry": "Eg", "relative_intensity": null, "raman_active": true, "kinetic_energy": "F 94%", "motion": "bends TaF₇ groups"}, {"frequency_cm-1": 151, "symmetry": "Tg", "relative_intensity": null, "raman_active": true, "kinetic_energy": "F 98%", "motion": "bends TaF₇ groups"}, {"frequency_cm-1": 155, "symmetry": "Eu", "relative_intensity": null, "raman_active": false, "kinetic_energy": "F 85%", "motion": "bends TaF₇ groups"}, {"frequency_cm-1": 157, "symmetry": "Tu", "relative_intensity": 0, "raman_active": false, "kinetic_energy": "F 67%, Ba 29%"}, {"frequency_cm-1": 163, "symmetry": "Tu", "relative_intensity": 0, "raman_active": false, "kinetic_energy": "F 83%"}, {"frequency_cm-1": 167, "symmetry": "Tg", "relative_intensity": null, "raman_active": true, "kinetic_energy": "F 97%", "motion": "bends TaF₇ groups"}, {"frequency_cm-1": 250, "symmetry": "Ag", "relative_intensity": null, "raman_active": true, "kinetic_energy": "F 99%", "motion": "bends TaF₇ groups"}, {"frequency_cm-1": 254, "symmetry": "Tu", "relative_intensity": 5, "raman_active": false, "kinetic_energy": "F 95%", "motion": "bends TaF₇ groups"}, {"frequency_cm-1": 258, "symmetry": "Tg", "relative_intensity": null, "raman_active": true, "kinetic_energy": "F 88%", "motion": "bends TaF₇ groups"}, {"frequency_cm-1": 262, "symmetry": "Tu", "relative_intensity": 62, "raman_active": false, "kinetic_energy": "F 74%, Ta 26%", "motion": "bends TaF₇ groups"}, {"frequency_cm-1": 265, "symmetry": "Eg", "relative_intensity": null, "raman_active": true, "kinetic_energy": "F 74%, Ta 26%", "motion": "bends TaF₇ groups"}, {"frequency_cm-1": 272, "symmetry": "Au", "relative_intensity": null, "raman_active": false, "kinetic_energy": "F 99%", "motion": "bends TaF₇ groups"}, {"frequency_cm-1": 275, "symmetry": "Tg", "relative_intensity": null, "raman_active": true, "kinetic_energy": "F 86%", "motion": "bends TaF₇ groups"}, {"frequency_cm-1": 280, "symmetry": "Tu", "relative_intensity": 18, "raman_active": false, "kinetic_energy": "F 77%, Ta 23%", "motion": "bends TaF₇ groups"}, {"frequency_cm-1": 284, "symmetry": "Eu", "relative_intensity": null, "raman_active": false, "kinetic_energy": "F 95%", "motion": "bends TaF₇ groups"}, {"frequency_cm-1": 290, "symmetry": "Tg", "relative_intensity": null, "raman_active": true, "kinetic_energy": "F 99%", "motion": "bends TaF₇ groups"}, {"frequency_cm-1": 291, "symmetry": "Ag", "relative_intensity": null, "raman_active": true, "kinetic_energy": "F 71%, Ta 29%", "motion": "bends TaF₇ groups"}, {"frequency_cm-1": 294, "symmetry": "Tu", "relative_intensity": 1, "raman_active": false, "kinetic_energy": "F 97%", "motion": "bends TaF₇ groups"}, {"frequency_cm-1": 303, "symmetry": "Tg", "relative_intensity": null, "raman_active": true, "kinetic_energy": "F 90%", "motion": "bends TaF₇ groups"}, {"frequency_cm-1": 307, "symmetry": "Eu", "relative_intensity": null, "raman_active": false, "kinetic_energy": "F 87%", "motion": "bends TaF₇ groups"}, {"frequency_cm-1": 308, "symmetry": "Tu", "relative_intensity": 10, "raman_active": false, "kinetic_energy": "F 98%", "motion": "bends TaF₇ groups"}, {"frequency_cm-1": 310, "symmetry": "Eg", "relative_intensity": null, "raman_active": true, "kinetic_energy": "F 99%", "motion": "bends TaF₇ groups"}, {"frequency_cm-1": 312, "symmetry": "Tg", "relative_intensity": null, "raman_active": true, "kinetic_energy": "F 96%", "motion": "bends TaF₇ groups"}, {"frequency_cm-1": 316, "symmetry": "Tu", "relative_intensity": 12, "raman_active": false, "kinetic_energy": "F 81%, Ta 17%", "motion": "bends TaF₇ groups"}, {"frequency_cm-1": 317, "symmetry": "Au", "relative_intensity": null, "raman_active": false, "kinetic_energy": "F 82%, Ta 17%", "motion": "bends TaF₇ groups"}, {"frequency_cm-1": 329, "symmetry": "Tg", "relative_intensity": null, "raman_active": true, "kinetic_energy": "F 85%", "motion": "bends TaF₇ groups"}, {"frequency_cm-1": 331, "symmetry": "Tu", "relative_intensity": 3, "raman_active": false, "kinetic_energy": "F 99%", "motion": "bends TaF₇ groups"}, {"frequency_cm-1": 334, "symmetry": "Ag", "relative_intensity": null, "raman_active": true, "kinetic_energy": "F 99%", "motion": "bends TaF₇ groups"}, {"frequency_cm-1": 339, "symmetry": "Au", "relative_intensity": null, "raman_active": false, "kinetic_energy": "F 95%", "motion": "bends TaF₇ groups"}, {"frequency_cm-1": 349, "symmetry": "Tg", "relative_intensity": null, "raman_active": true, "kinetic_energy": "F 97%", "motion": "bends TaF₇ groups"}, {"frequency_cm-1": 359, "symmetry": "Eu", "relative_intensity": null, "raman_active": false, "kinetic_energy": "F 97%", "motion": "bends TaF₇ groups"}, {"frequency_cm-1": 360, "symmetry": "Tg", "relative_intensity": null, "raman_active": true, "kinetic_energy": "F 98%", "motion": "bends TaF₇ groups"}, {"frequency_cm-1": 368, "symmetry": "Tu", "relative_intensity": 0, "raman_active": false, "kinetic_energy": "F 98%", "motion": "bends TaF₇ groups"}, {"frequency_cm-1": 380, "symmetry": "Eg", "relative_intensity": null, "raman_active": true, "kinetic_energy": "F 100%", "motion": "bends TaF₇ groups"}, {"frequency_cm-1": 380, "symmetry": "Tu", "relative_intensity": 10, "raman_active": false, "kinetic_energy": "F 99%", "motion": "bends TaF₇ groups"}, {"frequency_cm-1": 381, "symmetry": "Tg", "relative_intensity": null, "raman_active": true, "kinetic_energy": "F 99%", "motion": "bends TaF₇ groups"}, {"frequency_cm-1": 437, "symmetry": "Tu", "relative_intensity": 8, "raman_active": false, "kinetic_energy": "F 99%", "motion": "stretches Ta–F antisymmetrically"}, {"frequency_cm-1": 440, "symmetry": "Eu", "relative_intensity": null, "raman_active": false, "kinetic_energy": "F 98%", "motion": "stretches Ta–F antisymmetrically"}, {"frequency_cm-1": 442, "symmetry": "Tu", "relative_intensity": 43, "raman_active": false, "kinetic_energy": "F 98%", "motion": "stretches Ta–F antisymmetrically"}, {"frequency_cm-1": 442, "symmetry": "Tg", "relative_intensity": null, "raman_active": true, "kinetic_energy": "F 98%", "motion": "stretches Ta–F antisymmetrically"}, {"frequency_cm-1": 443, "symmetry": "Eg", "relative_intensity": null, "raman_active": true, "kinetic_energy": "F 99%", "motion": "stretches Ta–F antisymmetrically"}, {"frequency_cm-1": 451, "symmetry": "Tg", "relative_intensity": null, "raman_active": true, "kinetic_energy": "F 98%", "motion": "stretches Ta–F antisymmetrically"}, {"frequency_cm-1": 452, "symmetry": "Au", "relative_intensity": null, "raman_active": false, "kinetic_energy": "F 97%", "motion": "stretches Ta–F antisymmetrically"}, {"frequency_cm-1": 468, "symmetry": "Ag", "relative_intensity": null, "raman_active": true, "kinetic_energy": "F 97%", "motion": "stretches Ta–F antisymmetrically"}, {"frequency_cm-1": 472, "symmetry": "Tu", "relative_intensity": 7, "raman_active": false, "kinetic_energy": "F 97%", "motion": "stretches Ta–F antisymmetrically"}, {"frequency_cm-1": 475, "symmetry": "Tg", "relative_intensity": null, "raman_active": true, "kinetic_energy": "F 96%", "motion": "stretches Ta–F antisymmetrically"}, {"frequency_cm-1": 519, "symmetry": "Tu", "relative_intensity": 95, "raman_active": false, "kinetic_energy": "F 89%", "motion": "stretches Ta–F antisymmetrically"}, {"frequency_cm-1": 522, "symmetry": "Ag", "relative_intensity": null, "raman_active": true, "kinetic_energy": "F 91%", "motion": "stretches Ta–F antisymmetrically"}, {"frequency_cm-1": 527, "symmetry": "Tg", "relative_intensity": null, "raman_active": true, "kinetic_energy": "F 90%", "motion": "stretches Ta–F antisymmetrically"}, {"frequency_cm-1": 536, "symmetry": "Au", "relative_intensity": null, "raman_active": false, "kinetic_energy": "F 87%", "motion": "stretches Ta–F antisymmetrically"}, {"frequency_cm-1": 541, "symmetry": "Tu", "relative_intensity": 100, "raman_active": false, "kinetic_energy": "F 89%", "motion": "stretches Ta–F antisymmetrically"}, {"frequency_cm-1": 547, "symmetry": "Eg", "relative_intensity": null, "raman_active": true, "kinetic_energy": "F 89%", "motion": "stretches Ta–F antisymmetrically"}, {"frequency_cm-1": 556, "symmetry": "Tg", "relative_intensity": null, "raman_active": true, "kinetic_energy": "F 89%", "motion": "stretches Ta–F antisymmetrically"}, {"frequency_cm-1": 567, "symmetry": "Tu", "relative_intensity": 19, "raman_active": false, "kinetic_energy": "F 86%", "motion": "stretches Ta–F antisymmetrically"}, {"frequency_cm-1": 569, "symmetry": "Eu", "relative_intensity": null, "raman_active": false, "kinetic_energy": "F 86%", "motion": "stretches Ta–F antisymmetrically"}, {"frequency_cm-1": 611, "symmetry": "Tg", "relative_intensity": null, "raman_active": true, "kinetic_energy": "F 86%", "motion": "stretches Ta–F antisymmetrically"}, {"frequency_cm-1": 643, "symmetry": "Au", "relative_intensity": null, "raman_active": false, "kinetic_energy": "F 100%", "motion": "stretches Ta–F symmetrically"}, {"frequency_cm-1": 646, "symmetry": "Tu", "relative_intensity": 8, "raman_active": false, "kinetic_energy": "F 99%", "motion": "stretches Ta–F symmetrically"}, {"frequency_cm-1": 648, "symmetry": "Ag", "relative_intensity": null, "raman_active": true, "kinetic_energy": "F 100%", "motion": "stretches Ta–F symmetrically"}, {"frequency_cm-1": 649, "symmetry": "Tg", "relative_intensity": null, "raman_active": true, "kinetic_energy": "F 97%", "motion": "stretches Ta–F"}]}, "ground_state": {"method": "r²SCAN", "program": "dft", "energy_above_hull_meV_per_atom": 0, "magnetic_order": "none"}, "notes_on_the_results": {"notes": ["The second strongest line, at 519 cm⁻¹, is 95% as strong as the strongest, so a small error could make them change places.", "The Born charges, as means over directions and each element's atoms, are 2.85 for Ba, 5.20 for Ta and −1.15 for F. A line's dipole needn't follow from the mean Born charges, since their principal values run from −2.11 to −0.58 for F. A flat surface's strongest phonon polariton, at which the permittivity is −1, lies at 588 cm⁻¹.", "The remaining notes are on the crystal's structure and ground state.", "Learned potentials relaxed some other structures of this formula and put them higher, and DFT didn't calculate them, so one may still be lower."]}, "run_times": {"this_property": ["r²SCAN DFPT Γ-point phonons, permittivity and Born charges with their ground state (72 atoms, 3×3×3 k-mesh, further k-points of its own for the field's response): 5.8 min on 16 vCPUs (AMD EPYC)."]}}